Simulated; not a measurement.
{"formula": "NiPdCuGa", "space_group": "I-4m2", "property": "plasma frequency and Fermi velocity", "method": {"name": "r²SCAN", "program": "The DFT code and BoltzTraP2 26.3.1", "known_error": "In our tests on 28 metals, its plasma frequencies missed the measured ones by 13% in the median and were mostly too high, most of all in the magnets Fe and FeSn, at 1.7 and 2.6 times the measured."}, "notes": ["BoltzTraP2 interpolated the bands from 338 irreducible k-points. The sums over the Fermi surface are at 300 K, without spin–orbit coupling. The plasma frequency is Drude's, unscreened. All electrons are taken to have one mean free path λ, which isn't calculated. Correlations that make electrons heavier are left out."], "structure": {"cell": {"a": 3.852, "c": 6.781}, "sites": [["Ni", "2a", 0, 0, 0], ["Pd", "2b", 0, 0, 0.5], ["Cu", "2c", 0, 0.5, 0.25], ["Ga", "2d", 0, 0.5, 0.75]], "relaxed_in": "r²SCAN", "starting_structure": "a calculated one from the Alexandria database"}, "values": {"plasma_frequency_eV": 6.66, "rms_fermi_velocity_1e5_m_per_s": 8.88, "resistivity_times_mean_free_path_1e-16_ohm_m2": 9.96, "lowest_plasma_frequency_eV": 5.64, "highest_plasma_frequency_eV": 8.34, "resistivity_times_mean_free_path_along_best_axis_1e-16_ohm_m2": 6.45, "resistivity_times_mean_free_path_along_worst_axis_1e-16_ohm_m2": 13.7}, "ground_state": {"method": "r²SCAN", "program": "dft", "energy_above_hull_meV_per_atom": 39, "magnetic_order": "none"}, "notes_on_the_results": {"notes": ["The plasma frequency is 5.64 eV in the ab plane and 8.34 along c, with a root mean square of 6.66. On their own k-mesh, these sums have 0.27 states per eV and atom at the Fermi level.", "The resistivity times λ is 13.7 × 10⁻¹⁶ Ω m² in the ab plane and 6.45 along c, with a harmonic mean of 9.96."]}, "run_times": {"this_property": ["r²SCAN single point with band energies, 3 runs (4 atoms, 800 k-points): from 13 s (bands at 163 k-points) to 20 s (bands at 338 k-points) on 4 vCPUs (AMD EPYC), summing to 51 s.", "BoltzTraP2, band interpolation and Boltzmann transport, 2 runs (4 atoms, 4 bands): 14 s (163 irreducible k-points) and 16 s (338 irreducible k-points) on 4 vCPUs (Intel Xeon).", "Together these used 5.4 vCPU-minutes."]}}